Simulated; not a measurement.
{"formula": "KCoTiS3", "space_group": "P2_1/m", "property": "altermagnetism and spin splitting", "method": {"name": "r²SCAN", "program": "dft", "known_error": "Its classing of a given order agreed with a second analysis for all 137 antiferromagnets in our tests, so it is as sure as the calculated order and structure."}, "notes": ["These values belong to the calculated collinear order, which may well not be the real one, and another order would have others.", "In the calculated order, spins are opposed in all of the Co–Co pairs at 2.62 Å and in none at 3.57 Å. The real crystal's pattern can be another.", "The remaining notes are on the crystal's structure and ground state.", "r²SCAN's large moments can open a gap in a chalcogenide or pnictide of Fe, Co or Ni that is really a metal, as FeSe is, though a real gap may also be over twice as wide.", "r²SCAN can choose the wrong magnetic order, or give one to a crystal that really has none."], "structure": {"cell": {"a": 8.294, "b": 3.568, "c": 9.106, "beta": 113.16}, "sites": [["K", "2e", 0.2325, 0.25, 0.2504], ["Co", "2e", 0.0788, 0.25, 0.61], ["Ti", "2e", 0.6876, 0.25, 0.16], ["S", "2e", 0.1213, 0.25, 0.867], ["S", "2e", 0.528, 0.25, 0.8606], ["S", "2e", 0.7802, 0.25, 0.4473]], "relaxed_in": "r²SCAN", "starting_structure": "a calculated one from the Alexandria database"}, "values": {"is_altermagnet": false, "largest_spin_moment_within_a_sphere_μB": 1.74}, "ground_state": {"method": "r²SCAN", "program": "dft", "energy_above_hull_meV_per_atom": 0, "magnetic_order": "antiferromagnetic"}, "notes_on_the_results": {"notes": ["It isn't an altermagnet, since an inversion takes one spin's atoms to the other's, which makes the two spins' bands the same at every k-point. None of the orders that were searched is one.", "The remaining notes are on the crystal's structure and ground state.", "Against the structure on which the magnetic orders were first compared, the lowest one's relaxation shifts atoms by up to 0.09 Å."]}}